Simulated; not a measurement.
{"formula": "NaBr", "space_group": "Fm-3m", "property": "the gap in a hybrid made for molecules, with unscreened exchange at long range", "method": {"name": "a long-range corrected hybrid, starting from the crystal as relaxed in r²SCAN+rVV10", "program": "dft", "settings": {"hybrid": "LC-wPBE"}, "run_in": "LC-ωPBE", "as_run": ["The DFT code calculated the crystal as relaxed in r²SCAN+rVV10, with no atom moved, in LC-ωPBE, which has no exact exchange at short range and 100% at long range, on PBE."], "in_general": "CAM-B3LYP (Yanai et al., 2004) and LC-ωPBE (Vydrov and Scuseria, 2006) lack a crystal's screening. Spin–orbit coupling and zero-point motion are left out. Allowing for those, in our tests CAM-B3LYP's gaps were 1 to 3 eV too wide in semiconductors and main-group oxides, and LC-ωPBE's 4 to 5, reaching 5 and 7 with partly filled d shells. CAM-B3LYP was within about 1 eV in alkali halides and alkaline-earth fluorides. The DFT code gives the levels and the moments. Our own scripts find the band edges, taking levels between the k-mesh's points from a like hybrid of shorter range."}, "notes": ["The DFT code calculated the crystal as relaxed in r²SCAN+rVV10, with no atom moved, in LC-ωPBE, which has no exact exchange at short range and 100% at long range, on PBE."], "values": {"band_gap_by_LC-ωPBE_in_eV": 10.59}, "structure": {"cell": {"a": 5.897}, "sites": [["Na", "4a", 0, 0, 0], ["Br", "4b", 0.5, 0.5, 0.5]], "relaxed_in": "r²SCAN+rVV10", "starting_structure": "a measured one from the Crystallography Open Database"}, "notes_on_the_results": {"notes": ["Band gap (LC-ωPBE): 10.59 eV, direct, at Γ. r²SCAN+rVV10's own gap is 4.99 eV, and direct."]}, "run_times": {"this_calculation": ["LC-ωPBE single point (2 atoms, 5×5×5 k-mesh): 6 s on 16 vCPUs (Intel Xeon).", "The DFT code, double-range-separated hybrid single point with band energies (2 atoms, 5×5×5 k-mesh, bands at 1 k-point): 7 s on 16 vCPUs (Intel Xeon).", "Together these used 3.5 vCPU-minutes."]}}